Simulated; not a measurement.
{"formula": "Sr2Ni(PO4)2", "space_group": "P2_1/c", "property": "band gap and magnetic moments under pressure", "method": {"name": "r²SCAN+U (U = 2.4 eV on Ni), from cells of slightly less and more volume with the shape and atoms relaxed, at 0 K", "program": "dft", "known_error": "In our tests of r²SCAN on nine mostly stiff crystals without moments, the gap's dE/d ln V was on average 1.0 eV from the measured one and its dE/dP 7 meV per GPa, though a soft crystal's error per GPa can be many times that, and those tests say nothing of a magnet's slopes."}, "notes": ["The remaining notes are on the crystal's structure and ground state.", "In our tests on oxides of divalent Mn or Ni, the gap in r²SCAN with a U was mostly too narrow, by up to 1.8 eV.", "r²SCAN+U can choose the wrong magnetic order, or give one to a crystal that really has none."], "caution": "Some of these results are doubtful; see the notes after them.", "structure": {"cell": {"a": 11.69, "b": 9.978, "c": 9.029, "beta": 97.47}, "sites": [["Sr", "4e", 0.153, 0.1495, 0.6662], ["Sr", "4e", 0.189, 0.727, 0.3382], ["Sr", "4e", 0.494, 0.6155, 0.6957], ["Ni", "2a", 0, 0, 0], ["Ni", "4e", 0.3244, 0.1094, 0.3739], ["P", "4e", 0.043, 0.0678, 0.2889], ["P", "4e", 0.2873, 0.0739, 0.9911], ["P", "4e", 0.374, 0.6011, 0.0625], ["O", "4e", 0.0215, 0.1558, 0.1428], ["O", "4e", 0.0562, 0.5767, 0.7298], ["O", "4e", 0.0633, 0.5824, 0.1308], ["O", "4e", 0.1515, 0.1172, 0.3873], ["O", "4e", 0.1651, 0.0203, 0.9343], ["O", "4e", 0.2948, 0.7073, 0.1155], ["O", "4e", 0.296, 0.1296, 0.1494], ["O", "4e", 0.3152, 0.1882, 0.8846], ["O", "4e", 0.3441, 0.045, 0.6025], ["O", "4e", 0.3572, 0.6019, 0.8883], ["O", "4e", 0.3737, 0.5384, 0.4701], ["O", "4e", 0.4985, 0.6321, 0.1322]], "relaxed_in": "r²SCAN+U (U = 2.4 eV on Ni)", "starting_structure": "a measured one from the Crystallography Open Database"}, "values": {"gap_slope_with_pressure_meV_per_GPa": -1.7, "gap_slope_with_log_volume_eV": 0.12, "least_direct_gap_slope_with_log_volume_eV": null, "log_moment_slope_with_log_volume": -0.01, "hydrostatic_bulk_modulus_GPa": 74.6}, "ground_state": {"method": "r²SCAN+U", "program": "dft", "energy_above_hull_meV_per_atom": 0, "band_gap_eV": 4.03, "magnetic_order": "ferrimagnetic", "kind_of_order_is_decided_in_this_method": false}, "notes_on_the_results": {"notes": ["With 2% less and more volume (steps of 0.02 in ln V), and the shape and atoms relaxed, in the same magnetic order, the pressure changes by +1.56 and −1.43 GPa, which is a bulk modulus of 74.6 GPa. Each 1% of volume changes a by 0.27%, b by 0.43% and c by 0.34%, and the angles too.", "The r²SCAN+U gap changes by −2 meV when squeezed and by +3 meV when stretched, so dE/d ln V is 0.12 eV and dE/dP is −1.7 meV per GPa.", "The least direct gap changes by +8 meV when squeezed and by −25 meV when stretched. Those make no single slope. The squeezed side alone gives a dE/d ln V of −0.38 eV and the stretched side −1.24, and neither counts as a result.", "The integral of the spin density's size, which is 0.16 μB per atom, changes by +0.02% when squeezed and by −0.02% when stretched, so d ln m/d ln V is −0.01. The net moment doesn't change.", "A slope of under 1 eV in the volume is within the method's error, so even its sign is unsure.", "The remaining notes are on the crystal's structure and ground state.", "The magnetic order is undecided, since the lowest states are too close to rank with confidence.", "The gap depends on the order: in r²SCAN+U and on the same k-points, another state, with opposed spins and no net moment, has a gap that is 0.06 eV wider."]}, "run_times": {"this_property": ["r²SCAN+U relaxation in a fixed cell, 7 runs (78 atoms, 40 k-points, spin-polarised): from 2.8 min (3 steps) to 5.7 min (6 steps) on 16 vCPUs (AMD EPYC), summing to 28 min.", "r²SCAN+U single point with band energies, 3 runs (78 atoms, 40 k-points, spin-polarised): from 2.3 min (bands at 24 k-points) to 3.5 min (bands at 42 k-points) on 16 vCPUs (AMD EPYC), summing to 8.3 min.", "Together these used 9.8 vCPU-hours."]}}